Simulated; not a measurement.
{"formula": "PtSi3P2", "space_group": "P1", "property": "point defect", "of": {"defect": "interstitial H"}, "method": {"name": "DD-RSH-CAM supercell at one k-point, with the atoms held where r²SCAN left them after a search in PBEsol, and corrected for its size", "program": "VASP 6.6.1, with our DFT code for the band gap and the permittivities, and pydefect 0.10.1 for the correction", "known_error": "Hydrogen's levels were 0.13 eV from measured ones on average in eight semiconductors."}, "notes": ["Charges from +1 to −1 were calculated, in a supercell of 48 atoms whose images lie 9.7 Å apart. There, at one mean-value k-point, away from Γ, VASP relaxed 14 defect structures with PBEsol, and then, with r²SCAN, the best at each charge that the defect held. A relaxation stops, often at its first step in the second functional, once it is predicted to gain under 4 meV more in the first or 8 meV in the second, and that gain is counted. One that runs out of steps may have up to 50 meV left. The size correction (after Kumagai and Oba) uses a static permittivity of 17.3 to 18.7 by axis.", "This method can miss carriers that trap themselves on low-spin Co in its oxides, so it may miss one on Pt here, and a shallow level may in truth be deep.", "Only its likeliest places were calculated, so a lower one may have been missed. Only the nearest neighbours are listed, so longer bonds may be left out.", "A shallow level's depth isn't the hybrid's own, since the model takes its mass and permittivity from the study in r²SCAN."], "values": {"host_band_gap_eV": 0.8, "stable_charges": [1, 0], "transition_levels": [{"charges": "+1/0", "above_valence_band_eV": 0.79, "below_conduction_band_eV": 0.01, "kind": "shallow donor"}]}, "structure": {"cell": {"a": 4.868, "b": 5.502, "c": 8.104, "alpha": 91.51, "beta": 93.48, "gamma": 108.03}, "sites": [["Pt", "1a", 0, 0, 0], ["Pt", "1a", 0.1471, 0.283, 0.442], ["Si", "1a", 0.2045, 0.7375, 0.8379], ["Si", "1a", 0.3245, 0.0389, 0.2457], ["Si", "1a", 0.5012, 0.3092, 0.6743], ["Si", "1a", 0.7083, 0.6155, 0.1107], ["Si", "1a", 0.8134, 0.2471, 0.1961], ["Si", "1a", 0.8156, 0.8932, 0.5152], ["P", "1a", 0.339, 0.403, 0.9203], ["P", "1a", 0.4431, 0.682, 0.3273], ["P", "1a", 0.6423, 0.9778, 0.7593], ["P", "1a", 0.9427, 0.5554, 0.6046]], "relaxed_in": "r²SCAN", "starting_structure": "a calculated one from the Materials Project"}, "ground_state": {"method": "r²SCAN", "program": "our DFT code", "energy_above_hull_meV_per_atom": 0, "magnetic_order": "none"}, "notes_on_the_results": {"notes": ["VASP then ran DD-RSH-CAM on three of the defect's structures and on the perfect cell, with the atoms held. Those are the states that were stable in r²SCAN or might become so, and the hybrid hasn't tested any other charge. The valence-band top is the perfect cell's highest level, moved by r²SCAN's step from its k-point to the true top, and the gap of 0.8 eV is DD-RSH-CAM's by our DFT code. These values leave out spin–orbit coupling, which narrows the ground state's gap by 0.02 eV. DD-RSH-CAM's share of exact exchange falls from 100% at short range to 6% at long range, which is the inverse of the crystal's electronic permittivity, and is half way between at 0.4 Å. Where a band edge is made of d levels whose shell isn't full, DD-RSH-CAM's gap can be far too wide: by 1 to 3 eV in the monoxides from MnO to NiO (Liu et al., 2020, J. Phys.: Condens. Matter 32, 015502). In our tests it is 0.7 eV too wide in TiO₂, whose shell is empty, and in LiCoO₂, whose cobalt has no moment, it is 6.5 eV where HSE06 gives 4.2.", "As the Fermi level rises through the gap, the defect's charge goes from +1 to 0. (+1/0) is shallow: no deeper state of its electron was found, and a hydrogen-like model with a calculated band mass of 0.25 free-electron masses binds it by roughly 0.01 eV. No negative state was found to be stable in the gap (though −1 misses by under 0.01 eV).", "Counting from the valence-band top, the study from r²SCAN's energies, in HSE06's gap of 1.0 eV, has (+1/−1) at 0.94 eV. That puts (+1/−1) 0.08 eV below HSE06's conduction-band bottom.", "At a charge of +1, it has 1 Si at 1.58 Å and 1 Pt at 1.71 Å.", "The remaining notes are on the crystal's structure and ground state.", "At its size, the gap in r²SCAN is typically 20 to 40% too narrow, by our tests, and can be under half the real one."]}, "run_times": {"this_property": ["Our DFT code, r²SCAN DFPT permittivity and Born charges with their ground state (12 atoms, 120 k-points, further k-points of its own for the field's response): 74 s on 16 vCPUs (AMD EPYC).", "Our DFT code, RPA@r²SCAN dielectric matrix at one q-point with its ground state (12 atoms, 4 k-points, 858 empty bands, 150 eV screening cutoff): 31 s on 16 vCPUs (AMD EPYC).", "Our DFT code, DD-RSH-CAM single point (12 atoms, 80 k-points): 3.4 min on 16 vCPUs (AMD EPYC).", "Our DFT code, DD-RSH-CAM's screened stand-in single point with band energies (12 atoms, 80 k-points, bands at 7 k-points): 3.9 min on 16 vCPUs (AMD EPYC).", "Our DFT code, r²SCAN single point (12 atoms, 48 k-points): 16 s on 4 vCPUs (AMD EPYC).", "Our DFT code, HSE06 single point with band energies (12 atoms, 80 k-points, bands at 7 k-points): 3.8 min on 16 vCPUs (AMD EPYC).", "Our DFT code, r²SCAN single point with band energies (12 atoms, 96 k-points, bands at 4 k-points): 19 s on 4 vCPUs (AMD EPYC).", "Our DFT code, r²SCAN DFPT Γ-point phonons, permittivity and Born charges with their ground state (12 atoms, 120 k-points, further k-points of its own for the field's response): 2.0 min on 16 vCPUs (AMD EPYC).", "pydefect, finite-size charge corrections, 16 runs: 2 to 3 s each on 4 vCPUs, summing to 34 s.", "Its runs, timed or not, include those on the perfect crystal, and the semilocal search for the defect's structures."]}}